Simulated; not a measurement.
{"formula": "SmAuSn", "space_group": "P6_3mc", "property": "surface energy and work function", "of": {"face": "(0 0 0 1)", "terminations": ["Au, with Sn at 0.74 Å beneath it as cut", "Sm, with Sn at 1.71 Å beneath it as cut"]}, "method": {"name": "r²SCAN on a slab", "program": "our DFT code", "known_error": "In our r²SCAN tests, work functions were 0.2 eV too low on average and up to 0.7 (37 faces of 16 crystals), and five elements' mean surface energies within 21% of measurement; compounds' are untested."}, "notes": ["The surface stress is rough: in our test on one face of a metal, it went from 0.8 to 1.9 N/m with the mesh and the thickness.", "The cut breaks 15.6 Sm–Au (3.03 Å), 15.6 Sm–Sn (3.43 Å), 5.2 Au–Sn (3.05 Å) and 5.2 Sm–Sm (3.79 Å) bonds per nm², for the two new faces together.", "The slab's two sides differ, so its energy and stress are their means, and any pair of numbers is in the order of the terminations.", "The slab is bare and stoichiometric. A learned potential (PET-OMat) chose its cut and starting positions, from which r²SCAN relaxed it, with its middle held. A reconstruction may have been missed, and no other thickness was tried.", "The values leave out spin–orbit coupling.", "The remaining notes are on the crystal's structure and ground state.", "A real form can lie above another if it is made at high pressure or temperature. DFT can also misrank two forms, as r²SCAN puts rutile above anatase, and hcp Co above bcc.", "Sm is calculated as trivalent, with its 4f electrons held in the core, so their moment and levels are left out. Its PAW file is pslibrary's, regenerated with an added f projector that was set by agreement with VASP.", "The ground state's values with spin–orbit coupling are our DFT code's without it, plus the changes that VASP finds in r²SCAN, since our DFT code can't add it with our PAW files that hold 4f electrons in the core."], "structure": {"cell": {"a": 4.712, "c": 7.588}, "sites": [["Sm", "2a", 0, 0, 0], ["Au", "2b", "1/3", "2/3", 0.1769], ["Sn", "2b", "1/3", "2/3", 0.775]], "relaxed_in": "r²SCAN", "starting_structure": "a calculated one from the Materials Project", "slab": {"atoms": 12, "thickness_A": 15.2, "surface_cell": {"a": 4.71, "b": 4.71, "gamma": 120.0}}}, "values": {"mean_surface_energy_J_per_m2": 1.34, "work_function_eV": [4.87, 3.14], "mean_tensile_surface_stress_averaged_over_directions_N_per_m": 0.7, "outer_atoms_move_out_from_slab_middle_A": [{"Au": -0.68}, {"Sm": -0.15}]}, "ground_state": {"method": "r²SCAN", "program": "our DFT code", "energy_above_hull_meV_per_atom": 34, "magnetic_order_without_4f_moments": "none"}, "notes_on_the_results": {"notes": ["Another cut of this face gives 1.28 J/m², as the mean of its two sides.", "The remaining notes are on the crystal's structure and ground state.", "The crystal lies 34 meV per atom above another structure of this formula, one from the Materials Project in space group F-43m."]}, "run_times": {"this_property": ["The learned potential PET-OMat, first guess at the structure, which DFT may not use (6 atoms): 10 s on 4 vCPUs (AMD EPYC).", "The learned potential PET-OMat, screening and relaxations of candidate slabs, 3 runs (at most 112 atoms): from 34 s (1 face) to 2.6 min (12 faces) on 16 vCPUs (Intel Xeon), summing to 3.9 min.", "Our DFT code, r²SCAN relaxation in a fixed cell, 6 runs (cell with vacuum): from 27 s (12 atoms, 64 k-points, 4 steps) to 9.6 min (60 atoms, 16 k-points, 7 steps) on 16 vCPUs, summing to 16 min.", "Our DFT code, r²SCAN single point, 7 runs: from 31 s (12 atoms, 720 k-points) to 3.5 min (60 atoms, 30 k-points, cell with vacuum) on 16 vCPUs, summing to 12 min.", "Our DFT code, r²SCAN single point, 4 runs: from 29 s (6 atoms, 1,296 k-points) to 3.5 min (6 atoms, 1,536 k-points) on 4 vCPUs (Intel Xeon), summing to 8.1 min.", "Together these used 9.1 vCPU-hours.", "These runs were for 6 cuts of its faces together."]}}